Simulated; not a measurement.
{"material": "Ba(110) on VC(110) (rock salt structure)", "family": "metal films on conducting carbides and nitrides", "design": {"metal": "Ba(110)", "substrate": "VC(110)"}, "interface": "Ba(110) on VC(110) (rock salt structure)", "metal_structure": "bcc", "model": "A clean film on a clean face, at 0 K. It is strained to a common cell with at least six of its atoms to a layer, and never to a smaller one or a multiple of that, even where the two lattices match, so it usually meets the face at many different sites. The work of adhesion is the work to part them, or twice the metal's surface energy if that is less. The contact angle follows from it by the Young–Dupré equation.", "method": "r²SCAN+rVV10 with PAW at 450 eV, in the DFT code. The learned potential PET-MAD searched for the face's reconstruction and the film's placing, and DFT relaxed the lowest that it found, with the ceramic's lower half held and the film's outer layers rigid. There is no dipole correction. The ceramic's surface energy is that of the lowest reconstruction that PET-MAD found in short searches of the face's smallest cell and of larger ones, by r²SCAN+rVV10, with its own PAW datasets and a smooth cutoff centred on 390 eV. It was relaxed on the slab's top, and the underside's share was taken off, so that the value is for a slab with it on both faces. A longer search might lower it. Each material's crystal, the ceramic's surface energy, the metal's and an insulator's band edges were calculated once beforehand, and aren't among this design's timed runs. The crystals and edges are from the DFT code, and a surface energy whose method isn't given above is from the DFT code.", "check_against_measurements": {"summary": "The work of adhesion was compared with published wetting, mostly read at second hand (Samsonov 1980, Xiao 1996, Nicholas 1998, Frage 2002, and others). Nearly all is of liquid drops, whose works were divided by 0.78, the median ratio of the liquids' measured tensions to the calculated surface energies. Only six pairs on these crystals were scored, too few for a verdict. Changes between Ag, Cu, Co and Ni on TiN were 0.89 J/m² off, against 1.68 for predicting none. The one change of substrate was 2.7 J/m² off, against a single doubtful angle for Co on ZrN, so the least change is supported only for a change of metal. On TiN and TiC, Ag, Cu, Co and Sn came out 0.5 to 1.2 J/m² too high. Pairs that reacted in the laboratory or were disputed were left out, though some are allowed here, such as Co on TiC. The angle was not scored, and the height is unchecked. Those six are all on the rock salt structure. Two that were found later, Cu on Mo₂C and Ag on Ti₂SnC, were missed by 0.1 and 0.2 J/m². The second was calculated to wet fully, so its value is just twice silver's surface energy. The other structures are unchecked, as are films of Sb, Bi and compounds.", "properties": {"work of adhesion": {"bar": "missed, with an error in a change of 1.30 J/m² where at most 0.45 was allowed, on 4 independent changes where 8 were needed", "least_change_taken_as_resolved": "1.5 J/m²"}}}, "caution": "Some of these results are doubtful; see the notes after them.", "work_of_adhesion_J_per_m2": null, "work_to_part_J_per_m2": null, "work_to_part_before_sides_relax_J_per_m2": null, "work_to_part_by_PET_MAD_J_per_m2": null, "given_back_as_sides_relax_J_per_m2": null, "contact_angle_degrees": null, "metal_surface_energy_J_per_m2": 0.4, "ceramic_surface_energy_mean_of_both_faces_J_per_m2": 3.3, "first_layer_above_highest_ceramic_atom_angstrom": 2.23, "first_layer_to_nearest_ceramic_atom": {"Ba–C": {"least_angstrom": 2.58, "mean_angstrom": 2.59, "film_atoms": 6, "film_atoms_near_the_least": 6, "near_means_within_angstrom": 0.35}, "Ba–V": {"least_angstrom": 3.42, "mean_angstrom": 3.45, "film_atoms": 6, "film_atoms_near_the_least": 6, "near_means_within_angstrom": 0.35}}, "in_the_top_angstrom_of_a_cell_of_the_bare_face": "1 C and 1 V, for the reconstruction under the film", "area_angstrom2": 109.0, "film_principal_strains": [0.0118, 0.0118], "angle_as_laid_between_film_shortest_in_plane_bond_and_face_shortest_repeat_degrees": 38.9, "k_mesh": [3, 2, 1], "structure_relaxed_by_PET_MAD": {"cell_angstrom": [[2.926, 8.277, 0.0], [-11.705, 4.138, 0.0], [0.0, 0.0, 31.839]], "elements": ["C", "C", "C", "C", "C", "C", "C", "C", "C", "V", "V", "V", "V", "V", "V", "V", "V", "V", "C", "C", "C", "C", "C", "C", "C", "C", "C", "V", "V", "V", "V", "V", "V", "V", "V", "V", "C", "C", "C", "C", "C", "C", "C", "C", "C", "V", "V", "V", "V", "V", "V", "V", "V", "V", "C", "C", "C", "C", "C", "C", "C", "C", "C", "V", "V", "V", "V", "V", "V", "V", "V", "V", "C", "C", "C", "C", "C", "C", "C", "C", "C", "V", "V", "V", "V", "V", "V", "V", "V", "V", "C", "C", "C", "C", "C", "C", "C", "C", "C", "V", "V", "V", "V", "V", "V", "V", "V", "V", "Ba", "Ba", "Ba", "Ba", "Ba", "Ba", "Ba", "Ba", "Ba", "Ba", "Ba", "Ba", "Ba", "Ba", "Ba", "Ba", "Ba", "Ba", "Ba", "Ba", "Ba", "Ba", "Ba", "Ba"], "positions_angstrom": [[-8.777, 6.21, 5.5], [-8.777, 10.349, 5.5], [-5.851, 6.21, 5.5], [-5.851, 10.349, 5.5], [-2.925, 6.21, 5.5], [-5.851, 2.072, 5.5], [0.002, 2.072, 5.5], [0.002, 6.21, 5.5], [-2.925, 2.072, 5.5], [-8.777, 4.139, 5.727], [-8.777, 8.277, 5.727], [-5.851, 4.139, 5.727], [-5.851, 8.277, 5.727], [-2.925, 4.139, 5.727], [-2.925, 8.277, 5.727], [-11.704, 4.139, 5.727], [0.001, 4.139, 5.727], [0.001, 8.277, 5.727], [-7.315, 4.14, 6.979], [-7.315, 8.278, 6.979], [-4.389, 4.14, 6.979], [-4.389, 8.278, 6.979], [-1.462, 4.14, 6.979], [-1.462, 8.278, 6.979], [-10.241, 4.14, 6.979], [-10.241, 8.278, 6.979], [1.464, 8.278, 6.979], [-7.314, 6.209, 6.954], [-7.314, 10.347, 6.954], [-4.388, 6.209, 6.954], [-4.388, 10.347, 6.954], [-1.462, 6.209, 6.954], [-4.388, 2.07, 6.954], [-10.24, 6.209, 6.954], [1.464, 6.209, 6.954], [-1.462, 2.07, 6.954], [-8.779, 6.207, 8.469], [-8.779, 10.346, 8.469], [-5.852, 6.207, 8.469], [-5.852, 10.346, 8.469], [-2.926, 6.207, 8.469], [-5.852, 2.069, 8.469], [-0.0, 2.069, 8.469], [-0.0, 6.207, 8.469], [-2.926, 2.069, 8.469], [-8.779, 4.138, 8.469], [-8.779, 8.277, 8.469], [-5.852, 4.138, 8.469], [-5.852, 8.277, 8.469], [-2.926, 4.138, 8.469], [-2.926, 8.277, 8.469], [0.0, 0.0, 8.469], [-0.0, 4.138, 8.469], [-0.0, 8.277, 8.469], [-7.304, 4.139, 9.921], [-7.315, 8.276, 9.942], [-4.387, 4.137, 9.944], [-4.398, 8.274, 9.923], [-1.474, 4.136, 9.925], [-1.451, 8.277, 9.925], [-10.254, 4.137, 9.922], [1.472, 4.14, 9.923], [1.463, 8.277, 9.945], [-7.313, 6.21, 9.912], [-7.32, 10.344, 9.914], [-4.392, 6.204, 9.915], [-4.39, 10.346, 9.899], [-1.464, 6.208, 9.903], [-4.386, 2.071, 9.917], [-10.244, 6.21, 9.9], [1.464, 6.212, 9.916], [-1.468, 2.067, 9.918], [-8.779, 6.213, 11.404], [-8.78, 10.346, 11.444], [-5.851, 6.205, 11.442], [-5.855, 10.338, 11.406], [-2.926, 6.199, 11.413], [-5.851, 2.072, 11.409], [-0.003, 2.062, 11.413], [-0.001, 6.213, 11.412], [-2.926, 2.067, 11.449], [-8.782, 4.138, 11.418], [-8.774, 8.285, 11.464], [-5.846, 4.143, 11.463], [-5.86, 8.27, 11.464], [-2.933, 4.131, 11.475], [-2.927, 8.275, 11.426], [-11.714, 4.134, 11.468], [-0.005, 4.139, 11.428], [0.006, 8.283, 11.473], [-7.358, 4.134, 12.886], [-7.319, 8.271, 13.03], [-4.39, 4.136, 13.042], [-4.352, 8.271, 12.894], [-1.428, 4.132, 12.906], [-1.5, 8.275, 12.902], [-10.202, 4.133, 12.893], [-10.28, 8.274, 12.892], [1.461, 8.271, 13.048], [-7.331, 6.203, 12.677], [-7.304, 10.358, 12.684], [-4.379, 6.215, 12.685], [-4.392, 10.345, 12.639], [-1.464, 6.21, 12.649], [-4.404, 2.064, 12.688], [-10.24, 6.214, 12.639], [1.449, 6.209, 12.686], [-1.452, 2.077, 12.693], [-2.53, 4.22, 15.251], [-0.417, 8.21, 15.255], [-5.489, 8.355, 15.198], [-6.253, 4.069, 15.19], [-9.156, 8.237, 15.202], [-11.283, 4.244, 15.216], [0.205, 4.978, 19.219], [-1.302, 0.872, 19.351], [-3.334, 7.401, 19.21], [-4.779, 3.229, 19.348], [-6.816, 10.29, 19.263], [-8.148, 6.097, 19.175], [-2.329, 4.118, 22.797], [-0.866, 8.256, 22.797], [-5.743, 6.877, 22.797], [-7.206, 2.739, 22.797], [-9.157, 9.636, 22.797], [-10.62, 5.498, 22.797], [0.109, 4.808, 26.339], [-1.354, 0.67, 26.339], [-3.304, 7.567, 26.339], [-4.768, 3.428, 26.339], [-6.718, 10.326, 26.339], [-8.182, 6.187, 26.339]]}, "structure_relaxed_by_DFT": {"cell_angstrom": [[2.926, 8.277, 0.0], [-11.705, 4.138, 0.0], [0.0, 0.0, 31.839]], "elements": ["C", "C", "C", "C", "C", "C", "C", "C", "C", "V", "V", "V", "V", "V", "V", "V", "V", "V", "C", "C", "C", "C", "C", "C", "C", "C", "C", "V", "V", "V", "V", "V", "V", "V", "V", "V", "C", "C", "C", "C", "C", "C", "C", "C", "C", "V", "V", "V", "V", "V", "V", "V", "V", "V", "C", "C", "C", "C", "C", "C", "C", "C", "C", "V", "V", "V", "V", "V", "V", "V", "V", "V", "C", "C", "C", "C", "C", "C", "C", "C", "C", "V", "V", "V", "V", "V", "V", "V", "V", "V", "C", "C", "C", "C", "C", "C", "C", "C", "C", "V", "V", "V", "V", "V", "V", "V", "V", "V", "Ba", "Ba", "Ba", "Ba", "Ba", "Ba", "Ba", "Ba", "Ba", "Ba", "Ba", "Ba", "Ba", "Ba", "Ba", "Ba", "Ba", "Ba", "Ba", "Ba", "Ba", "Ba", "Ba", "Ba"], "positions_angstrom": [[-8.777, 6.21, 5.5], [-8.777, 10.349, 5.5], [-5.851, 6.21, 5.5], [-5.851, 10.349, 5.5], [-2.925, 6.21, 5.5], [-5.851, 2.072, 5.5], [0.002, 2.072, 5.5], [0.002, 6.21, 5.5], [-2.925, 2.072, 5.5], [-8.777, 4.139, 5.727], [-8.777, 8.277, 5.727], [-5.851, 4.139, 5.727], [-5.851, 8.277, 5.727], [-2.925, 4.139, 5.727], [-2.925, 8.277, 5.727], [-11.704, 4.139, 5.727], [0.001, 4.139, 5.727], [0.001, 8.277, 5.727], [-7.315, 4.14, 6.979], [-7.315, 8.278, 6.979], [-4.389, 4.14, 6.979], [-4.389, 8.278, 6.979], [-1.462, 4.14, 6.979], [-1.462, 8.278, 6.979], [-10.241, 4.14, 6.979], [-10.241, 8.278, 6.979], [1.464, 8.278, 6.979], [-7.314, 6.209, 6.954], [-7.314, 10.347, 6.954], [-4.388, 6.209, 6.954], [-4.388, 10.347, 6.954], [-1.462, 6.209, 6.954], [-4.388, 2.07, 6.954], [-10.24, 6.209, 6.954], [1.464, 6.209, 6.954], [-1.462, 2.07, 6.954], [-8.779, 6.207, 8.469], [-8.779, 10.346, 8.469], [-5.852, 6.207, 8.469], [-5.852, 10.346, 8.469], [-2.926, 6.207, 8.469], [-5.852, 2.069, 8.469], [0.0, 2.069, 8.469], [0.0, 6.207, 8.469], [-2.926, 2.069, 8.469], [-8.779, 4.138, 8.469], [-8.779, 8.277, 8.469], [-5.852, 4.138, 8.469], [-5.852, 8.277, 8.469], [-2.926, 4.138, 8.469], [-2.926, 8.277, 8.469], [0.0, 0.0, 8.469], [0.0, 4.138, 8.469], [0.0, 8.277, 8.469], [-7.305, 4.139, 9.909], [-7.315, 8.276, 9.924], [-4.389, 4.138, 9.924], [-4.398, 8.275, 9.91], [-1.472, 4.137, 9.91], [-1.453, 8.277, 9.91], [-10.25, 4.137, 9.909], [1.473, 4.139, 9.91], [1.464, 8.276, 9.923], [-7.314, 6.209, 9.927], [-7.317, 10.342, 9.926], [-4.39, 6.206, 9.925], [-4.388, 10.345, 9.905], [-1.463, 6.206, 9.907], [-4.388, 2.07, 9.927], [-10.242, 6.205, 9.905], [1.464, 6.208, 9.926], [-1.464, 2.066, 9.926], [-8.772, 6.218, 11.391], [-8.777, 10.348, 11.43], [-5.851, 6.207, 11.431], [-5.855, 10.336, 11.391], [-2.928, 6.198, 11.391], [-5.847, 2.079, 11.391], [-0.002, 2.061, 11.391], [0.005, 6.218, 11.391], [-2.925, 2.07, 11.429], [-8.775, 4.139, 11.383], [-8.767, 8.291, 11.44], [-5.842, 4.15, 11.442], [-5.86, 8.265, 11.439], [-2.933, 4.126, 11.438], [-2.923, 8.278, 11.384], [-11.711, 4.129, 11.44], [0.004, 4.139, 11.384], [0.01, 8.29, 11.44], [-7.352, 4.142, 12.882], [-7.314, 8.279, 13.014], [-4.392, 4.138, 13.015], [-4.35, 8.273, 12.884], [-1.426, 4.137, 12.886], [-1.496, 8.279, 12.886], [-10.202, 4.135, 12.88], [-10.276, 8.28, 12.884], [1.468, 8.279, 13.015], [-7.332, 6.205, 12.689], [-7.296, 10.352, 12.687], [-4.369, 6.21, 12.686], [-4.388, 10.344, 12.635], [-1.461, 6.207, 12.638], [-4.405, 2.067, 12.687], [-10.238, 6.211, 12.635], [1.447, 6.208, 12.686], [-1.444, 2.073, 12.685], [-2.509, 4.186, 15.253], [-0.427, 8.222, 15.257], [-5.443, 8.32, 15.23], [-6.293, 4.06, 15.236], [-9.188, 8.26, 15.233], [-11.253, 4.237, 15.243], [0.188, 4.863, 19.193], [-1.318, 0.739, 19.283], [-3.302, 7.464, 19.181], [-4.755, 3.312, 19.277], [-6.721, 10.299, 19.232], [-8.145, 6.115, 19.202], [-2.324, 4.118, 22.783], [-0.861, 8.256, 22.783], [-5.738, 6.877, 22.783], [-7.201, 2.739, 22.783], [-9.152, 9.636, 22.783], [-10.615, 5.498, 22.783], [0.114, 4.808, 26.325], [-1.349, 0.67, 26.325], [-3.3, 7.567, 26.325], [-4.763, 3.428, 26.325], [-6.714, 10.325, 26.325], [-8.177, 6.187, 26.325]]}, "notes_on_the_results": {"warnings": ["The first layer's atoms have moved sideways against one another by 1.2 Å in rms, so that layer has turned or rearranged under the rest of the film, and the results are for that structure.", "The film wasn't laid on the reconstruction whose surface energy is given, but on a costlier one. On the lower one its height, its structure and any barrier could differ a good deal."], "why_null": "Values of work_of_adhesion_J_per_m2, work_to_part_J_per_m2, work_to_part_before_sides_relax_J_per_m2, work_to_part_by_PET_MAD_J_per_m2, given_back_as_sides_relax_J_per_m2 and contact_angle_degrees that aren't known to be sound are left out."}, "run_times": ["search of a film's placings with PET-MAD (132 atoms): 242 s on 16 vCPUs (AMD EPYC).", "r²SCAN+rVV10 relaxation of a slab, 5 runs (24 to 132 atoms): 26 to 431 s each on 16 vCPUs (AMD EPYC, Intel Xeon)."]}